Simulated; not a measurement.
{"formula": "Sr3ZnTc2O9", "space_group": "P-3m1", "property": "refractive index and optical absorption", "method": {"name": "r²SCAN by independent particles, moved to HSE06's gap, without excitons, local fields, phonons or spin–orbit coupling", "program": "dft", "known_error": "Our tests don't cover a spectrum that fails its checks."}, "notes": ["The remaining notes are on the crystal's structure and ground state.", "r²SCAN can choose the wrong magnetic order, or give one to a crystal that really has none."], "caution": "Some of these results are doubtful; see the notes after them.", "values": {"refractive_index_at_589_nm": null, "onset_of_direct_absorption_at_1_per_μm_eV": null}, "structure": {"cell": {"a": 5.583, "c": 6.859}, "sites": [["Sr", "1a", 0, 0, 0], ["Sr", "2d", "1/3", "2/3", 0.3446], ["Zn", "1b", 0, 0, 0.5], ["Tc", "2d", "1/3", "2/3", 0.8324], ["O", "3e", 0.5, 0, 0], ["O", "6i", 0.1715, 0.8285, 0.6749]], "relaxed_in": "r²SCAN", "starting_structure": "a calculated one from the Alexandria database"}, "ground_state": {"method": "r²SCAN", "program": "dft", "energy_above_hull_meV_per_atom": 3, "magnetic_order": "antiferromagnetic", "kind_of_order_is_decided_in_this_method": false}, "notes_on_the_results": {"notes": ["The unshifted direct gap is under 0.15 eV. The dipoles grow as one over that gap, and a shift doesn't shrink them, so the absorption near the edge can be far too high. So none of the figures in these notes is given as a value.", "Optical spectrum by independent particles, in the DFT code with r²SCAN, without excitons, local fields, phonons or spin–orbit coupling. Every transition is moved up by 1.27 eV, which makes the least direct gap 1.40 eV, as in HSE06. That is also its band gap, to within 0.02 eV.", "The transition across r²SCAN's least direct gap is forbidden or nearly so: its Kane energy 2|p|²/m is under 0.01 eV. No transition at that point up to 3.0 eV higher has a mean Kane energy of 1 eV.", "Averaged over polarisations, absorption reaches 1 per μm (10⁴ cm⁻¹) at 1.41 eV, which is 0.02 eV above the band gap of 1.38 eV, and 10 per μm at 1.59 eV. At 589 nm (2.10 eV) it is 64 per μm.", "Some polarisation reaches 1 per μm at 1.40 eV, and at 1.61 eV all of them do, a spread of 0.21 eV. By axis, it is first reached at 1.42 eV across c and 1.40 eV along c.", "Up to 8 eV, the mean ε₂, smoothed by 0.1 eV, has 5 peaks, of which the lowest in energy and the most prominent are 27 at 1.8 eV, 5.4 at 2.7 eV, 4.8 at 3.1 eV and 4.7 at 5.0 eV.", "With the ions held, the mean permittivity is 10.38 in the static limit, for a long-wave index of 3.22 and a birefringence of 1.616. At 589 nm the mean refractive index is 1.75 (2.10 across c and 0.88 along c), with a birefringence of 0.664. That photon's energy lies above the direct gap, so the index there is the real part of a complex one, and can change fast with the wavelength. The mean index doesn't rise from 656 nm to 486, where it is 3.16 and 2.54, so it has no Abbe number.", "Sunlight (AM1.5G) offers 33.5 mA/cm² above the band gap of 1.38 eV, of which a film 500 nm thick on a mirror, with no reflection at its front, absorbs 32.2. With only the radiative loss of a perfect absorber with that gap, the film's efficiency would be 32.2%.", "The shift exceeds the gap that it corrects, so the strength of the absorption near the edge is uncertain. In a magnet one shift for all transitions is crude, and those within an ion's own shell, which colour many such crystals, are missing. Its magnetic order, with its orbitals, has less symmetry than the given structure, and so adds to any difference between polarisations. Domains, or warmth, would average that part out.", "The order of its spins splits polarisations that the given structure makes alike, so the spread of the onsets is unsure, and the birefringence may owe something to that order.", "HSE06 can hold up moments and open a false gap in a compound of a 4d or 5d metal that is really a metal, as many ruthenates and molybdates are.", "The remaining notes are on the crystal's structure and ground state.", "The magnetic order is in doubt, since the runs that ranked the orders may have filled the orbitals differently.", "In its magnetic order, a distortion strains the crystal by up to 1.8% and shifts atoms by up to 0.03 Å, which is averaged out in the structure that is given.", "Without a U, the gap in r²SCAN of a compound with moments on an open d shell can be several times too narrow."]}, "run_times": {"this_property": ["HSE06 single point with band energies, 2 runs (30 atoms, 30 k-points, bands at 10 k-points, spin-polarised): 83 s to 7.2 min each on 16 vCPUs.", "PBEsol+U single point, 6 runs (30 atoms, 12 k-points, spin-polarised): 18 to 32 s each on 4 vCPUs (Intel Xeon), summing to 2.6 min.", "PBEsol+U search for the lowest filling of the orbitals (30 atoms, 12 k-points, spin-polarised, light settings): 9.5 min on 4 vCPUs (Intel Xeon).", "r²SCAN single point with independent-particle optics (30 atoms, 120 k-points, 60-point k-mesh for the optics, 259 bands, k·p interpolation between the k-points, spin-polarised): 2.0 min on 16 vCPUs (Intel Xeon).", "r²SCAN single point with independent-particle optics (30 atoms, 120 k-points, 1 k-point for the optics, 85 empty bands, spin-polarised): 50 s on 16 vCPUs (Intel Xeon).", "Together these used 3.9 vCPU-hours."]}}